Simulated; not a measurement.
{"formula": "CsRb2KAu4", "space_group": "R-3m", "property": "effective masses", "method": {"name": "r²SCAN without spin–orbit coupling or phonons, as the bare bands' conductivity masses, averaged over each edge's carriers at 300 K", "program": "The DFT code and BoltzTraP2 26.3.1", "known_error": "In our tests against HSE06 with spin–orbit coupling, r²SCAN's mean masses were 8% off for the electrons of 12 semiconductors and 13% off for the holes of nine, which were mostly too light."}, "notes": ["The distance to the next band is the least at one k-point, among the states within 0.1 eV of the edge.", "Spin–orbit coupling on its heavy atoms can change the masses markedly.", "Coordinates of k are in the reciprocal axes of the conventional cell.", "The remaining notes are on the crystal's structure and ground state.", "In an intermetallic compound, boride, carbide or silicide of a transition metal, the gap in r²SCAN can be too wide as well as too narrow."], "structure": {"cell": {"a": 5.797, "c": 28.512}, "sites": [["Cs", "3a", 0, 0, 0], ["Rb", "6c", 0, 0, 0.2495], ["K", "3b", 0, 0, 0.5], ["Au", "6c", 0, 0, 0.1286], ["Au", "6c", 0, 0, 0.38]], "relaxed_in": "r²SCAN", "starting_structure": "a calculated one from the Alexandria database"}, "values": {"electron_mass_mₑ": 0.27, "electron_density_of_states_mass_mₑ": 0.68, "effective_density_of_conduction_states_at_300_K_per_cm3": 1.4e+19, "conduction_bottom_at": "zone-boundary point k = (0, 0.5, 1)", "distance_to_the_next_conduction_band_eV": 1.9, "hole_mass_mₑ": 0.2, "hole_density_of_states_mass_mₑ": 0.19, "effective_density_of_valence_states_at_300_K_per_cm3": 2.1e+18, "valence_top_at": "Γ", "distance_to_the_next_valence_band_eV": 1.85}, "ground_state": {"method": "r²SCAN", "program": "dft", "energy_above_hull_meV_per_atom": 30, "magnetic_order": "none"}, "run_times": {"this_property": ["r²SCAN single point with band energies (8 atoms, 108 k-points, bands at 28 k-points): 11 s on 4 vCPUs (Intel Xeon).", "r²SCAN single point with band energies, 5 runs (8 atoms, 108 k-points): from 11 s (bands at 136 k-points) to 20 s (bands at 320 k-points) on 16 vCPUs (Intel Xeon), summing to 75 s.", "BoltzTraP2, band interpolation and Boltzmann transport (8 atoms, 2 bands, 570 irreducible k-points): 13 s on 4 vCPUs (Intel Xeon).", "Together these used 22 vCPU-minutes."]}}